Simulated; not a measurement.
{"material": "TaGe₂ on diamond(111)", "family": "contacts to diamond", "design": {"semiconductor": "diamond", "face": "(111)", "contact": "TaGe2", "termination": null}, "name": "TaGe₂ on diamond(111)", "semiconductor": "diamond", "semiconductor_face": "(111)", "contact": "TaGe2", "contact_structure": "CrSi₂ type", "contact_space_group": "P6_222", "spin": "none, so any magnetic order is left out", "terminating_element": null, "segregated_element": null, "method": "Periodic cells of alternating semiconductor and contact, each with two interfaces and its own orientation of the contact, which takes the strain. The learned potential PET-MAD chose each cell's endings and arrangement. Our DFT code then relaxed all but the semiconductor's middle in r²SCAN (PAW, 480 eV). A barrier joins r²SCAN's Fermi level to the bulk's HSE06 band edges through the electrostatic potential in that middle, with spin–orbit coupling in the valence edge. It and the interface energy are means of the cell's two interfaces. The interface energy is against the bulk semiconductor and the strained contact, whose strain energy is the learned potential's, at the chemical potentials given, which are in the middle of any range that is left free, and against the pure element for any added atoms. That with no reservoir has each cell at the potentials that favour it least, of those that the two crystals allow. A relaxation has settled once its forces are under 0.12 eV/Å and the next step promises under 0.03 eV, or once they are under 0.35 eV/Å and two steps have gained under 0.03 eV.", "check_against_measurements": {"summary": "This method failed its comparison with measurements on such contacts. Against published hole barriers of 38 contacts on bare or terminated diamond, it was 0.62 eV off (root mean square), and 0.31 eV too high on average. The difference between two contacts or terminations was 0.66 eV off, which ties with the 0.67 eV of predicting none. Compounds and interface energies are unchecked. That comparison came before terminated faces were made to keep their order, and a rerun of most of those cases was no better. The calculated gap is 5.30 eV, against a measured 5.47 (as quoted by Baumann and Nemanich, Journal of Applied Physics 83, 2072, 1998). So these values are this method's, and aren't known to be a real contact's.", "properties": {}}, "notes": ["with one cell, the barrier is that of the arrangement found, and another search could give a different one", "every interface is clean and at 0 K; the search lets the outer 3 to 4 Å of each crystal mix, which for a reactive metal can take up most or all of the contact, as that may be only 11 Å thick", "the search is short and can miss the lowest arrangement, and the barriers have no image lowering or band bending", "the k-mesh is shifted to leave out the zone's centre, so states at a band's very edge aren't sampled; a negative barrier means that the Fermi level lies in the band, and its size is rough", "VASP supplied the band edges' small steps from the k-mesh to the true extrema, and the spin–orbit shift"], "electron_barrier_eV": 3.99, "hole_barrier_eV": 1.31, "hse06_band_gap_eV": 5.3, "interface_energy_J_per_m2": 3.22, "interface_energy_with_no_reservoir_J_per_m2": 3.22, "values_are": "means over the cells", "cells_without_a_result": 0, "barrier_standard_error_eV": 0.14, "barrier_standard_error_is": "from the 0.14 eV by which such a contact's cells usually scatter", "chemical_potentials_against_the_elements_eV": {"C": 0.0, "Ta": -0.3, "Ge": -0.15}, "cells": [{"contact_face": "(0001)", "contact_strains_percent": [1.3, 1.3], "area_angstrom2": 22.0, "formula": "C72Ge16Ta8", "electron_barrier_eV": 3.99, "hole_barrier_eV": 1.31, "interface_energy_J_per_m2": 3.22, "k_mesh": [6, 6, 1], "largest_force_eV_per_angstrom": 0.248, "relaxation_settled": true, "thickest_mixed_layer_angstrom": 0.0, "contact_atoms": 24, "contact_atoms_over_3.6_angstrom_from_the_semiconductors": 18, "structure_from_the_learned_potential": {"lattice_angstrom": [[5.035, 0.0, 0.0], [-2.518, 4.361, 0.0], [2.56, -1.503, 36.639]], "species": ["Ge", "Ge", "Ta", "Ge", "Ge", "Ta", "C", "C", "C", "C", "C", "C", "C", "C", "C", "C", "C", "C", "C", "C", "C", "C", "C", "C", "C", "C", "C", "C", "C", "C", "C", "C", "C", "C", "C", "C", "C", "C", "C", "C", "C", "C", "C", "C", "C", "C", "C", "C", "C", "C", "C", "C", "C", "C", "C", "C", "C", "C", "C", "C", "C", "C", "C", "C", "C", "C", "C", "C", "C", "C", "C", "C", "C", "C", "C", "C", "C", "C", "Ta", "Ge", "Ge", "Ta", "Ge", "Ge", "Ge", "Ta", "Ge", "Ge", "Ta", "Ge", "Ta", "Ge", "Ge", "Ge", "Ta", "Ge"], "cartesian_positions_angstrom": [[2.487, 2.928, -12.786], [-0.042, 4.315, -12.761], [-0.033, 1.45, -12.734], [3.66, 2.16, -10.576], [1.285, 0.683, -10.487], [1.287, 3.591, -10.422], [3.781, 0.731, -8.492], [0.016, 2.909, -8.493], [2.512, 2.913, -8.468], [1.267, 0.726, -8.464], [0.007, 1.456, -8.008], [-1.252, 3.633, -8.005], [2.522, 1.457, -7.998], [1.264, 3.64, -7.988], [-1.248, 3.63, -6.429], [2.528, 1.455, -6.422], [0.008, 1.453, -6.429], [1.266, 3.638, -6.403], [-2.505, 4.361, -5.915], [1.265, 2.182, -5.913], [2.524, 0.0, -5.912], [3.788, 2.18, -5.915], [1.263, 2.18, -4.369], [0.006, -0.0, -4.37], [3.78, 2.177, -4.37], [0.003, 4.36, -4.369], [1.264, 0.726, -3.854], [0.004, 2.907, -3.857], [3.78, 0.724, -3.857], [2.522, 2.906, -3.858], [1.259, 0.727, -2.313], [0.0, 2.907, -2.313], [3.777, 0.727, -2.313], [2.518, 2.907, -2.313], [2.518, 1.454, -1.799], [1.259, 3.634, -1.799], [0.0, 1.454, -1.799], [-1.259, 3.634, -1.799], [2.518, 1.454, -0.257], [1.259, 3.634, -0.257], [0.0, 1.454, -0.257], [-1.259, 3.634, -0.257], [-1.259, 2.18, 0.257], [-2.518, 4.361, 0.257], [1.259, 2.18, 0.257], [0.0, 4.361, 0.257], [-1.259, 2.18, 1.799], [-2.518, 4.361, 1.799], [1.259, 2.18, 1.799], [0.0, 4.361, 1.799], [0.0, 2.907, 2.313], [1.259, 0.727, 2.313], [2.518, 2.907, 2.313], [3.777, 0.727, 2.313], [0.0, 2.91, 3.857], [1.264, 0.728, 3.858], [2.518, 2.909, 3.855], [3.777, 0.73, 3.856], [-1.26, 3.634, 4.368], [1.26, 3.636, 4.365], [0.002, 1.456, 4.369], [2.521, 1.46, 4.369], [-0.0, 1.459, 5.916], [-1.26, 3.634, 5.913], [1.258, 3.635, 5.91], [2.518, 1.456, 5.911], [2.52, 0.003, 6.398], [1.26, 2.183, 6.426], [3.775, 2.182, 6.426], [5.034, 0.001, 6.421], [-0.011, 4.358, 7.984], [-0.01, -0.002, 7.997], [1.246, 2.181, 8.004], [3.764, 2.18, 8.005], [2.506, 2.905, 8.462], [1.259, 0.719, 8.466], [-0.017, 2.913, 8.487], [3.761, 0.725, 8.485], [-0.05, 4.352, 10.424], [2.471, 2.892, 10.48], [0.048, 1.32, 10.588], [-1.256, 2.124, 12.734], [1.242, 3.546, 12.757], [1.295, 0.68, 12.788], [2.529, 1.409, 14.978], [-2.515, 4.297, 14.974], [0.021, 2.832, 14.979], [2.511, 2.84, 17.207], [0.006, 4.305, 17.2], [0.03, 1.405, 17.205], [-1.252, 2.119, 19.438], [1.268, 3.554, 19.43], [1.265, 0.688, 19.437], [2.506, 1.396, 21.657], [-2.514, 4.296, 21.665], [0.02, 2.858, 21.66]]}, "structure_relaxed_in_r2scan": {"lattice_angstrom": [[5.035, 0.0, 0.0], [-2.518, 4.361, 0.0], [2.512, -1.479, 36.623]], "species": ["Ge", "Ge", "Ta", "Ge", "Ge", "Ta", "C", "C", "C", "C", "C", "C", "C", "C", "C", "C", "C", "C", "C", "C", "C", "C", "C", "C", "C", "C", "C", "C", "C", "C", "C", "C", "C", "C", "C", "C", "C", "C", "C", "C", "C", "C", "C", "C", "C", "C", "C", "C", "C", "C", "C", "C", "C", "C", "C", "C", "C", "C", "C", "C", "C", "C", "C", "C", "C", "C", "C", "C", "C", "C", "C", "C", "C", "C", "C", "C", "C", "C", "Ta", "Ge", "Ge", "Ta", "Ge", "Ge", "Ge", "Ta", "Ge", "Ge", "Ta", "Ge", "Ta", "Ge", "Ge", "Ge", "Ta", "Ge"], "cartesian_positions_angstrom": [[2.543, 2.938, -12.744], [-0.045, 4.295, -12.731], [-0.024, 1.447, -12.713], [3.717, 2.184, -10.507], [1.294, 0.709, -10.488], [1.281, 3.603, -10.461], [3.785, 0.728, -8.479], [0.015, 2.906, -8.482], [2.521, 2.908, -8.456], [1.27, 0.719, -8.457], [0.014, 1.451, -7.998], [-1.249, 3.628, -7.998], [2.526, 1.451, -7.999], [1.267, 3.635, -7.968], [-1.258, 3.628, -6.426], [2.519, 1.452, -6.425], [0.001, 1.452, -6.426], [1.257, 3.635, -6.404], [-2.515, 4.359, -5.912], [1.26, 2.179, -5.912], [2.515, -0.001, -5.912], [3.778, 2.178, -5.916], [1.262, 2.176, -4.367], [0.005, -0.001, -4.365], [3.781, 2.176, -4.365], [0.002, 4.358, -4.364], [1.263, 0.725, -3.855], [0.005, 2.904, -3.855], [3.78, 0.722, -3.855], [2.521, 2.905, -3.856], [1.259, 0.727, -2.313], [0.0, 2.907, -2.313], [3.777, 0.727, -2.313], [2.518, 2.907, -2.313], [2.518, 1.454, -1.799], [1.259, 3.634, -1.799], [0.0, 1.454, -1.799], [-1.259, 3.634, -1.799], [2.518, 1.454, -0.257], [1.259, 3.634, -0.257], [0.0, 1.454, -0.257], [-1.259, 3.634, -0.257], [-1.259, 2.18, 0.257], [-2.518, 4.361, 0.257], [1.259, 2.18, 0.257], [0.0, 4.361, 0.257], [-1.259, 2.18, 1.799], [-2.518, 4.361, 1.799], [1.259, 2.18, 1.799], [0.0, 4.361, 1.799], [0.0, 2.907, 2.313], [1.259, 0.727, 2.313], [2.518, 2.907, 2.313], [3.777, 0.727, 2.313], [0.001, 2.905, 3.851], [1.261, 0.724, 3.858], [2.52, 2.904, 3.858], [3.777, 0.726, 3.854], [-1.257, 3.632, 4.366], [1.261, 3.632, 4.365], [0.0, 1.452, 4.369], [2.52, 1.452, 4.364], [-0.001, 1.451, 5.922], [-1.259, 3.627, 5.912], [1.258, 3.629, 5.91], [2.518, 1.451, 5.912], [2.52, -0.006, 6.406], [1.258, 2.179, 6.426], [3.777, 2.176, 6.432], [5.034, -0.006, 6.426], [-0.005, 4.358, 7.97], [-0.004, -0.004, 8.003], [1.256, 2.183, 7.999], [3.769, 2.182, 8.0], [2.513, 2.904, 8.459], [1.259, 0.723, 8.458], [-0.007, 2.91, 8.481], [3.773, 0.728, 8.476], [-0.025, 4.344, 10.461], [2.495, 2.909, 10.489], [0.04, 1.377, 10.51], [-1.248, 2.135, 12.717], [1.232, 3.536, 12.733], [1.283, 0.739, 12.746], [2.514, 1.414, 14.966], [-2.522, 4.316, 14.944], [0.013, 2.862, 14.966], [2.487, 2.862, 17.19], [-0.005, 4.323, 17.206], [0.028, 1.421, 17.186], [-1.264, 2.138, 19.421], [1.26, 3.566, 19.436], [1.243, 0.716, 19.441], [2.497, 1.422, 21.66], [-2.531, 4.316, 21.682], [-0.008, 2.864, 21.662]]}}], "run_times": ["structure search with the learned potential PET-MAD (96 atoms): 624 s on 16 vCPUs (AMD EPYC).", "r²SCAN relaxation in our DFT code (96 atoms): 115 s on 16 vCPUs (AMD EPYC).", "r²SCAN single point in our DFT code (96 atoms): 188 s on 16 vCPUs (Intel Xeon)."]}